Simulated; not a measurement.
{"formula": "Zn2GeSiN4", "space_group": "P2_1", "property": "point defect", "of": {"defect": "C on N's site", "site": ["N", "2a", 0.4361, 0.8653, 0.3879]}, "method": {"name": "r²SCAN supercell at one k-point, searched from several starting structures in PBEsol, relaxed in VASP, given its energies by single points in our DFT code, corrected for its size, and set against HSE06's band edges", "program": "VASP 6.6.1 for the supercells' structures, with our DFT code for their energies, our DFT code for the band edges and the permittivity, our DFT code for the search for higher spins, and pydefect 0.10.1 for the correction", "known_error": "Twenty-four acceptors' levels were 0.26 eV from measured ones on average, and mostly too deep; formation energies were 0.5 eV off for Schottky and Frenkel pairs, nearly all in halides, and a like calculation of neutral oxygen vacancies was 0.8 eV off. All those tests but the oxygen vacancies' had VASP's energies for the supercells, and not our DFT code's. For those energies the cells weren't relaxed again in our DFT code, which would usually change the energies only slightly. A capture's relaxation and emission peak are more sensitive to that."}, "notes": ["The remaining notes are on the crystal's structure and ground state.", "The gap in r²SCAN is typically 20 to 30% too narrow, by our tests."], "caution": "Some of these results are doubtful; see the notes after them.", "values": {"host_band_gap_eV": 4.16, "stable_charges": null, "transition_levels": [{"charges": "+3/+1", "above_valence_band_eV": null, "below_conduction_band_eV": null}, {"charges": "+1/0", "above_valence_band_eV": null, "below_conduction_band_eV": null}, {"charges": "0/-1", "above_valence_band_eV": 1.79, "below_conduction_band_eV": 2.36}], "formation_energy_with_fermi_level_at_valence_band_top_eV": {"+3": null, "+1": null, "0": 2.69, "-1": 4.49}, "formation_energy_with_fermi_level_in_mid_gap_eV": 2.41, "growth_for_these_energies": {"chemical_potentials_from_elements_at_0_K_eV": {"C": 0.0, "N": -0.67}, "in_equilibrium_with": ["the phases into which the crystal would decompose, in its place", "elemental C", "elemental Ge", "elemental Zn", "solid ZnGeN₂ from the Materials Project"]}, "unpaired_electrons": {"+3": null, "+1": null, "0": 1, "-1": 0}, "capture_of_a_carrier": {"charge_before": 0, "captures": "electron", "zero_phonon_line_eV": 2.36, "relaxation_energy_eV": 0.56, "mean_phonon_energy_meV": 64, "huang_rhys_factor": null, "classical_barrier_to_nonradiative_capture_eV": null, "emission_peak_if_radiative_eV": 1.81, "emission_width_at_300_K_eV": 0.48}}, "structure": {"cell": {"a": 5.343, "b": 5.098, "c": 6.342, "beta": 90.25}, "sites": [["Zn", "2a", 0.0787, 0, 0.3721], ["Zn", "2a", 0.4106, 0.5009, 0.8788], ["Ge", "2a", 0.4245, 0.503, 0.3704], ["Si", "2a", 0.0742, -0.0011, 0.8786], ["N", "2a", 0.0573, 0.3423, 0.9035], ["N", "2a", 0.091, 0.4007, 0.3482], ["N", "2a", 0.3864, 0.8991, 0.8603], ["N", "2a", 0.4361, 0.8653, 0.3879]], "relaxed_in": "r²SCAN", "starting_structure": "a calculated one from the Materials Project"}, "ground_state": {"method": "r²SCAN", "program": "our DFT code", "energy_above_hull_meV_per_atom": 6, "magnetic_order": "none"}, "notes_on_the_results": {"notes": ["Charges from +3 to −1 were calculated, in a supercell of 64 atoms whose images lie 9.7 Å apart. There, at one mean-value k-point, away from Γ, VASP relaxed 18 defect structures with PBEsol, and then, with r²SCAN, the best at each charge that the defect held. A relaxation stops, often at its first step in the second functional, once it is predicted to gain under 4 meV more in the first or 8 meV in the second, and that gain is counted. One that runs out of steps may have up to 50 meV left. The size correction (after Kumagai and Oba) uses a static permittivity of 9.3 to 10.1 by axis. Of three sites it is on the one that is lowest at a charge of −1, by 0.24 and 0.55 eV in PBEsol. Its other charges were started only there, and on another site its levels may differ. Of the four sites that N has, only three were calculated.", "Aligned by the mean electrostatic potential, HSE06's valence-band top lies 0.68 eV below r²SCAN's, and its conduction-band bottom 0.26 eV above r²SCAN's, whose gap is 3.22 eV with the supercell's settings. Unless it is said below, a deep level stays put while those edges move, so its depth changes by that edge's shift.", "The formation energies and levels are from single points in our DFT code with r²SCAN, at the same k-point, on the structures that VASP relaxed: the perfect cell's and the defect's at charges of +3, +2, +1, 0 and −1, and also as the trapped hole distorts it. The elements' energies are our DFT code's too, as the chemical potentials are. The structures, the spins, the orbitals that decide which states count and the relaxation that follows a capture are VASP's. So are r²SCAN's own gap and band edges above.", "At a charge of −1, it has 2 Ge at 1.85 Å and 2 Zn at 1.96 Å, where N had 2 Ge at 1.85 Å and 2 Zn at 2.01 to 2.03 Å. At a charge of 0, with one unpaired electron and 47% of the atoms' spin on one C, it has 2 Ge at 1.90 Å and 2 Zn at 2.01 to 2.06 Å, where N had 2 Ge at 1.85 Å and 2 Zn at 2.01 to 2.03 Å. At a charge of +1, with two unpaired electrons and 37% of the atoms' spin on one C, it has 2 Ge at 1.94 Å and 2 Zn at 2.07 Å, where N had 2 Ge at 1.85 Å and 2 Zn at 2.01 to 2.03 Å. At a charge of +3, it has 1 N at 1.33 Å and 2 Ge at 1.94 Å, where N had 2 Ge at 1.85 Å and 2 Zn at 2.01 to 2.03 Å (of which 2 Zn are now 2.69 to 2.75 Å away), and lies 0.8 Å off the site, and one N atom has moved 0.9 Å towards the defect's site.", "By these energies the crystal can't form from N₂ at 1000 K and 1 bar (−1.03 eV for N), so, of the growths that its competing phases allow, the one that needs the least of that gas is taken, whether or not it is the best. These energies put the crystal 6 meV per atom above its competing phases of other formulas, which is within the functional's error, so it is taken as level with them, which narrows the chemical potentials' range or fixes them.", "Where a closed shell's last filled and first empty orbitals lay close in energy and were at least partly localised, our DFT code relaxed it in r²SCAN both without spin and as a triplet. For the charge of +1, where they lay 0.12 eV apart, the triplet was then relaxed in VASP too, and there it lies 0.32 eV lower than the closed shell, and so takes its place. No state with opposed spins and no net moment was sought.", "At a charge of 0 the defect can capture an electron from the conduction-band bottom, which frees 2.36 eV. The atoms then move, by 1.4 amu^½ Å in mass-weighted distance, and give 0.56 eV to phonons, so the emission peaks at 1.81 eV. Of that relaxation, 0.20 eV is the correction for the cell's size, mostly for the ions' polarisation beyond it. The motion and its forces are only those within the cell. By the forces that set off that motion, the phonons' mean energy is 64 meV. That makes the band 0.44 eV wide at half its height in the cold, and 0.48 eV at 300 K. The classical barrier to capture and the Huang–Rhys factor are too sensitive to the small forces that were left on the initial structure to be given. Any error in HSE06's gap passes into these energies. Stiff modes rule the phonons' mean energy, so a Huang–Rhys factor made from it would be a lower bound. In our tests in GaN, this method's emission peaks were 0.15 to 0.9 eV too low.", "This method gives each carrier all of its band edge's move from r²SCAN to HSE06, or none of it, though a carrier may really take a part. Carriers that several atoms near the defect share are given none, which may leave the calculated state too low at a charge of +3, +1 and 0. So the energy at a charge of +1 turns on that, and isn't settled. That leaves the list of stable charges and the levels (+3/+1) and (+1/0) unsettled.", "With the Fermi level at the valence-band top, the formation energy is 2.96 eV at a charge of +2. By these runs that charge is never stable.", "The size correction reaches 1.6 eV, so the energy at a charge of +3 is less sure. Each charge's spin was chosen at a k-point that splits degenerate levels, and in PBEsol unless another came close there or a triplet was run as above, so a higher one may be the true one. Only the nearest neighbours are listed, so longer bonds may be left out. HSE06 often makes so wide a gap too narrow, by a few tenths of an eV or, in the widest, by over 2 eV, so levels may lie further from one edge or both than is given, and one just inside the true gap may be missed. The edges' error also passes into the formation energies of charged states, and of those with a shallow or localised carrier.", "At one or more charges, the potentials at the distant atoms, on which the correction for the supercell's size is aligned, disagree among themselves. So that correction is unusually uncertain there, and the values that it's likeliest to spoil aren't given.", "With two or more holes, this defect may have a lower structure than the search found, since the atoms around it can then bond or move in more ways than were tried. So the values that this is likeliest to change aren't given, and the others are for the structures that were found."]}, "run_times": {"this_property": ["Our DFT code, r²SCAN single point (16 atoms, 54 k-points): 17 s on 4 vCPUs (Intel Xeon Platinum 8259CL).", "Our DFT code, HSE06 single point with band energies (16 atoms, 36 k-points, bands at 3 k-points): 67 s on 16 vCPUs (Intel Xeon).", "Our DFT code, r²SCAN single point with band energies (16 atoms, 108 k-points, bands at 4 k-points): 25 s on 4 vCPUs (Intel Xeon 6975P-C).", "Our DFT code, r²SCAN DFPT Γ-point phonons, permittivity and Born charges with their ground state (16 atoms, 54 k-points, further k-points of its own for the field's response): 1.7 min on 4 vCPUs (Intel Xeon 6975P-C).", "pydefect, finite-size charge corrections, 30 runs: 1 to 3 s each on 4 vCPUs, summing to 55 s.", "Our DFT code, r²SCAN relaxation of a supercell's atoms, to compare its spins, 2 runs (64 atoms, 1 k-point): 93 s (3 steps) and 3.5 min (spin-polarised, 4 steps) on 4 vCPUs (Intel Xeon).", "Our DFT code, r²SCAN single point, 7 runs (64 atoms, 1 k-point): from 19 s (charged cell) to 61 s (spin-polarised) on 4 vCPUs (Intel Xeon), summing to 4.3 min.", "Our DFT code, r²SCAN single point with band energies (16 atoms, 108 k-points, bands at 14 k-points): 40 s on 4 vCPUs (Intel Xeon).", "Its runs, timed or not, include those on the perfect crystal, and any on an element, but not those behind its hull of competing phases."]}}